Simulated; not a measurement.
{"formula": "RbYbO2", "space_group": "R-3m", "property": "magnetic ground state among collinear orders", "method": {"name": "r²SCAN", "program": "dft", "known_error": "On compounds of Ce, Yb and the actinides in our tests, it told rightly whether a magnet has a net moment or is an antiferromagnet in 29 of 41, and gave moments to 30 of 43 that have no magnetic order."}, "notes": ["The moments are spins alone, and a site's is that within a sphere whose radius is about 0.4 of its atom's shortest bond.", "The values with spin–orbit coupling rest on a further run, with no atom moved and the spins started along c. All the others leave it out.", "r²SCAN binds trivalent Yb too weakly, by about 0.6 eV for each Yb atom beyond its usual error, and divalent YbCl₂ by 0.4, in our tests against measurement. It also puts Yb's filled 4f levels too high, which narrows the gap of a compound of divalent Yb or closes it.", "Beside the open 4f shell of trivalent Ce, Eu or Yb, the gap in r²SCAN usually opens at the 4f levels, and was 4 to 8 times too narrow in our tests on five oxides.", "With spin–orbit coupling a gap in r²SCAN is usually too narrow, so it needn't be nearer the real one than the gap without."], "caution": "Some of these results are doubtful; see the notes after them.", "structure": {"cell": {"a": 3.426, "c": 19.375}, "sites": [["Rb", "3a", 0, 0, 0], ["Yb", "3b", 0, 0, 0.5], ["O", "6c", 0, 0, 0.2244]], "relaxed_in": "r²SCAN", "starting_structure": "a measured one from the Crystallography Open Database"}, "values": {"magnetic_order": "ferromagnetic", "kind_of_order_is_decided_in_this_method": false, "net_moment_μB_per_formula_unit": 1.0, "magnetisation_T": 0.18, "site_moments_μB": {"Yb": 0.91, "O": 0.04}, "with_spin_orbit": {"sizes_of_spin_moments_μB": {"Yb": 0.84}, "net_spin_moment_μB_per_formula_unit": 0.92}, "without_it_on_the_same_k_points": {"sizes_of_spin_moments_μB": {"Yb": 0.91}, "net_spin_moment_μB_per_formula_unit": 1.0}, "list_of_orders": [{"order": "spins opposed in none of the Yb–Yb pairs at 3.43 Å and all at 6.75 Å", "energy_meV_per_magnetic_atom": 0.0}, {"order": "parallel spins", "energy_meV_per_magnetic_atom": 0}, {"order": "spins opposed in none of the Yb–Yb pairs at 3.43 Å and half at 6.75 Å", "energy_meV_per_magnetic_atom": 0.0}, {"order": "spins opposed in 1/3 of the Yb–Yb pairs at 3.43 Å and 1/6 at 6.75 Å", "energy_meV_per_magnetic_atom": 0.2}]}, "ground_state": {"method": "r²SCAN", "program": "dft", "energy_above_hull_meV_per_atom": 0}, "notes_on_the_results": {"notes": ["By their coarse meshes of k-points, the list's energies can be several meV off.", "The lowest orders that were compared lie within 1 meV per magnetic atom of each other, so in this method the crystal would order only below about 10 K, if at all, unless other pairs of spins couple more strongly.", "The magnetic order is undecided, since the lowest states are too close to rank with confidence. One of them has opposed spins and no net moment, and the values are for another.", "This is the lowest state found from nine collinear starts. The list's distances and energies, per Yb, are from rougher runs with fewer k-points, on the structure relaxed from parallel spins. With the full k-points, and relaxed only where that promised a gain, the best other state lies within 0.1 meV per Yb of it. In the rougher runs, an opposed order at +0.4 meV per Yb has a gap in r²SCAN that is 0.17 eV wider than parallel spins'. The list leaves out further states, from +0.4 up."]}}